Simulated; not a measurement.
{"formula": "Zr4TiZn3", "space_group": "P4/mmm", "property": "orbital make-up of the electronic states", "method": {"name": "r²SCAN, with Löwdin's projections of the states", "program": "our DFT code", "known_error": "In our tests on 61 crystals, our DFT code and VASP agreed within 0.05 eV on a centre and 1 point on a share nine times in ten, but another choice of orbitals often changes a share by 10 to 60% of itself, and typically moves a centre by 0.1 eV, or by 0.3 for an early metal's d and 0.7 for a metal's p."}, "notes": ["Our DFT code projects the states on free atoms' orbitals, made orthogonal by Löwdin's method, and our own script averages over energy, so counts and shares are approximate.", "A shell's centre is the mean energy of the middle 80% of its filled states, over all its element's atoms, and its marks are the means around their 10% and 90% points. Its count includes its share of the bonds, so a formally empty shell has one too.", "In our tests against measurement (in arXiv:1505.05245 and arXiv:2007.11150), r²SCAN put the d states of Zn and Cd 1.6 to 3.2 eV too high.", "Energies are from the Fermi level, and states are counted down to −17 eV. A shell may have gaps between its marks, so its centre is a mean and needn't be a level. Weight in a distant band can pull a mark far out, and the centre too.", "Densities of states are of both spins, and are converged to about 5%, except beside narrow peaks and in dips. Those at the Fermi level are averaged over about 0.1 eV, so beside a steep edge they take in its tail.", "The rest of the states lies in shells that aren't named, such as most elements' outer s, or in no orbital, as between the atoms. Most metals' empty p shells aren't projected on, so their neighbours' counts and shares take in part of that weight."], "caution": "The crystal's structure or ground state is in some doubt; see the notes after the results.", "structure": {"cell": {"a": 3.342, "c": 13.624}, "sites": [["Zr", "2g", 0, 0, 0.1322], ["Zr", "2g", 0, 0, 0.378], ["Ti", "1c", 0.5, 0.5, 0], ["Zn", "1d", 0.5, 0.5, 0.5], ["Zn", "2h", 0.5, 0.5, 0.2548]], "relaxed_in": "r²SCAN", "starting_structure": "a calculated one from the Alexandria database"}, "values": {"filled_shells": {"Zr 4d": {"electrons_per_atom": 3.4, "centre_eV": -1.48, "lower_mark_eV": -4.3, "upper_mark_eV": -0.3}, "Ti 3d": {"electrons_per_atom": 2.9, "centre_eV": -0.94, "lower_mark_eV": -2.1, "upper_mark_eV": -0.2}, "Zn 3d": {"electrons_per_atom": 9.9, "centre_eV": -7.17, "lower_mark_eV": -7.3, "upper_mark_eV": -7.0}}, "states_at_the_fermi_level_per_eV_per_atom": 0.65, "mean_states_per_eV_per_atom_in_ranges_from_the_fermi_level": {"−1.5 to 0 eV": 1.0, "−0.3 to 0 eV": 0.9, "0 to 0.3 eV": 0.41, "0 to 1.5 eV": 0.68}, "shares_at_the_fermi_level_percent": {"Zr 4d": 58, "Ti 3d": 16, "Zn 3d": 1, "the rest": 25}, "states_at_the_fermi_level_per_eV_per_atom_of_its_element": {"Zr 4d": 0.75, "Ti 3d": 0.85, "Zn 3d": 0.011}}, "ground_state": {"method": "r²SCAN", "program": "our DFT code", "energy_above_hull_meV_per_atom": 15, "magnetic_order": "antiferromagnetic"}, "notes_on_the_results": {"notes": ["Within 1.5 eV of the Fermi level the density of states, per eV and atom and averaged over about 0.1 eV, is highest (1.36) at −0.40 eV. It stays above half of that from −2.12 to −0.03 eV, which reaches beyond those 1.5 eV. Within 1.5 eV of the Fermi level it is lowest (0.31) at +0.25 eV.", "The remaining notes are on the crystal's structure and ground state.", "Only some starts reach its moments, and DFT often gives such a metal moments that the real one lacks, so this one's may not be real."]}, "run_times": {"this_property": ["Our DFT code, r²SCAN single point with density of states (16 atoms, 8×8×8 k-mesh, 14×14×14 k-mesh for the density of states, spin-polarised): 46 s on 16 vCPUs (AMD EPYC)."]}}